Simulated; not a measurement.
{"formula": "Ga2SnO4", "space_group": "Ama2", "property": "piezoelectric response", "method": {"name": "r²SCAN, from the Berry phases and stresses of strained cells, the Born charges and the vibrations at Γ, at 0 K", "program": "dft", "known_error": "In our tests of r²SCAN on three crystals like wurtzite, d₃₃ was 2 to 20% from the measured one, and a soft crystal's coefficients, or those whose electrons' and atoms' parts largely cancel, can be much further off."}, "notes": ["The coefficients are the independent ones of one domain, in Voigt's notation, with x along a and y in the plane of a and b. e is for a held strain, and d for a free crystal. Both change sign in the inverted crystal.", "The values leave out spin–orbit coupling.", "The remaining notes are on the crystal's structure and ground state.", "The gap in r²SCAN is typically 20 to 30% too narrow, by our tests."], "caution": "Some of these results are doubtful; see the notes after them.", "structure": {"cell": {"a": 8.456, "b": 9.568, "c": 5.162}, "sites": [["Ga", "8c", 0.0514, 0.1704, 0], ["Sn", "4b", 0.25, 0.0469, 0.4752], ["O", "4a", 0, 0, 0.1324], ["O", "4b", 0.25, 0.1855, 0.158], ["O", "8c", 0.07, 0.1895, 0.647]], "relaxed_in": "r²SCAN", "starting_structure": "a calculated one, made by putting other elements into a structure from the Materials Project or the Crystallography Open Database and relaxing it with the learned potential PET-OMat"}, "values": {"largest_longitudinal_e_C_per_m2": 1.13, "largest_longitudinal_d_pC_per_N": null, "largest_shear_d_pC_per_N": null, "size_of_hydrostatic_d_pC_per_N": 9.3, "largest_longitudinal_g_mV_m_per_N": 366, "largest_thickness_coupling_k2_percent": 15.1, "largest_shear_thickness_coupling_k2_percent": null, "largest_clamped_film_e31f_C_per_m2": null, "largest_harvesting_figure_GPa": null, "e_C_per_m2": {"e15": 1.05, "e24": 1.03, "e31": 0.65, "e32": 0.6, "e33": 0.32}, "d_pC_per_N": null, "elastic_constants_GPa": {"C11": 110, "C12": 36.9, "C13": 35.9, "C22": 89.5, "C23": 30.8, "C33": 146, "C44": 5.3, "C55": 37.6, "C66": 27.6}}, "ground_state": {"method": "r²SCAN", "program": "dft", "energy_above_hull_meV_per_atom": 69, "magnetic_order": "none"}, "notes_on_the_results": {"notes": ["Strain coefficients, for a free crystal, as calculated but too unsure to count: d₁₅ = 28.0, d₂₄ = 193, d₃₁ = 4.2, d₃₂ = 5.0 and d₃₃ = 0.1 pC/N.", "The longitudinal e is largest in size along (x, y, z) = (0.79, 0.00, 0.62), at +1.13 C/m². Of that, −0.05 comes from the electrons with the atoms held, and +1.18 from the atoms' shifts.", "A plate's most nearly longitudinal thickness vibration has a coupling k² of up to 15.1%, with the plate's normal along (x, y, z) = (0.00, 0.81, 0.59). Along it, the static permittivity with the cell held is 10.3, and the stiffness against stretching is 75 GPa. A shear thickness vibration's k² is too unsure to count as a result, since a small error in the forces would change it by more than a quarter.", "A clamped film's transverse coefficient e₃₁,f is too unsure to count as a result, since a small error in the forces would change it by more than a quarter.", "The strain coefficients d are too unsure to count one by one, since together they would change by more than a quarter with C₁₁, C₂₂, … C₆₆ each 1 GPa stiffer and the vibrations stiffer by their likely error. Most of that change comes from the vibrations, the lowest of which is at 47 cm⁻¹. So stiffened, the largest longitudinal d would be 40.7 pC/N and the largest shear coefficient would be 101 pC/N. A plate's largest voltage coefficient g is less sensitive, and is 366 mV m/N in size, with the field along (x, y, z) = (0.00, 0.69, 0.72). The hydrostatic coefficient, which is the polarisation that an equal pressure on all sides gives, is less sensitive, and is 9.3 pC/N in size. For a field along the polar axis, in whichever sense gives the larger result, the least of the three principal strain coefficients is 0.1 pC/N. That is no further from zero than its error of 0.8 pC/N, so its sign isn't settled.", "Those oversensitive figures came out as follows: the shear k² 67.3%, e₃₁,f 2.66 C/m², e₃₁,f²/ε 41.8 GPa, the largest longitudinal d 76.0 pC/N and the largest shear coefficient 192.5 pC/N."]}, "run_times": {"this_property": ["r²SCAN DFPT Γ-point phonons, permittivity and Born charges with their ground state (14 atoms, 48 k-points, further k-points of its own for the field's response): 34 s on 16 vCPUs (AMD EPYC).", "r²SCAN single point with Berry-phase polarisation, 7 runs (14 atoms, 75 k-points): 11 to 17 s each on 4 vCPUs (AMD EPYC), summing to 98 s.", "Together these used 16 vCPU-minutes."]}}